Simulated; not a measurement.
{"formula": "GaAl3P4", "space_group": "P-43m", "property": "a dopant's or impurity's charge states, levels and formation energy", "of": {"defect": "Pd on Al's site"}, "series": ["Guests on Al's site in GaAl3P4 (P-43m)", "Pd on Al's site in different crystals"], "results": {"r²SCAN": {"method": {"name": "r²SCAN supercell at one k-point, searched from several starting structures in PBEsol, corrected for its size, and set against HSE06's band edges, with the energies of the states that are stable or nearly so from a larger supercell of 96 atoms", "program": "VASP 6.6.1 for the supercells and the alignment of the band edges, and our DFT code for the host's permittivities, gap in HSE06 and competing phases, with our own scripts for the search, the relaxations and the size correction", "known_error": "As it's run here, against 33 measured levels of 4d and 5d metals on a site (21 in Si or Ge), this method was 0.18 eV off on average, or 14% of the gap (35% at worst), and mostly too high, where guessing mid-gap is 26% off. Any that it didn't find in the gap (5) count as at its edge. That passed our mark. The tests of the method as it's run here weren't blind: the calculation, and our rules for which values count, were refined after results on those cases had been seen, though nothing was fitted to them. Formation energies were checked only for 8 interstitial 3d metals in Si, and were 0.43 eV (16%) from measured ones on average, and mostly too low.", "formation_energies": "They are VASP's, all raised by 0.01 eV, which is our DFT code's difference from it on single points at a charge of 0, each with its own elements. That is because VASP's PAW files here are lighter."}, "values": {"host_band_gap_in_HSE06_eV": 2.31, "stable_charges": [2, 1, 0, -1, -2], "transition_levels": [{"charges": "+2/+1", "above_valence_band_eV": 0.12, "below_conduction_band_eV": 2.19}, {"charges": "+1/0", "above_valence_band_eV": 0.57, "below_conduction_band_eV": 1.74}, {"charges": "0/-1", "above_valence_band_eV": 1.19, "below_conduction_band_eV": 1.12}, {"charges": "-1/-2", "above_valence_band_eV": 1.94, "below_conduction_band_eV": 0.37}], "formation_energy_with_fermi_level_at_valence_band_top_eV": {"+2": 1.76, "+1": 1.88, "0": 2.45, "-1": 3.64, "-2": 5.58, "-3": 8.06}, "formation_energy_with_fermi_level_in_mid_gap_eV": 2.45, "growth_for_these_energies": {"favours_the_defect": "most", "chemical_potentials_from_elements_at_0_K_eV": {"Pd": -0.74, "Al": -1.12}, "in_equilibrium_with": ["solid PdP₂ from the Materials Project", "solid AlP from the Materials Project", "solid PdAl from the Materials Project"]}, "unpaired_electrons": {"+2": 1, "+1": null, "0": null, "-1": null, "-2": 1}, "capture_of_a_carrier": {"charge_before": -1, "captures": "hole", "zero_phonon_line_eV": 1.19, "relaxation_energy_eV": 0.2, "mean_phonon_energy_meV": 34, "huang_rhys_factor": 5.7, "classical_barrier_to_nonradiative_capture_eV": 1.25, "emission_peak_if_radiative_eV": 0.99, "emission_width_at_300_K_eV": 0.25}}, "bader_charges": {"method": "Bader's partition of r²SCAN's density in our DFT code, on VASP's structures and spins, in units of e. They are usually much smaller than formal charges.", "by_the_cell's_charge": {"+2": {"guest": 0.03, "atom_that_it_replaces": 2.21, "nearest_neighbours": [{"element": "P", "count": 4, "mean_charge": -1.14, "in_the_perfect_crystal": -1.89}]}, "+1": {"guest": 0.01, "atom_that_it_replaces": 2.21, "nearest_neighbours": [{"element": "P", "count": 4, "mean_charge": -1.23, "in_the_perfect_crystal": -1.89}]}, "0": {"guest": 0.04, "atom_that_it_replaces": 2.21, "nearest_neighbours": [{"element": "P", "count": 4, "mean_charge": -1.36, "in_the_perfect_crystal": -1.89}]}, "−1": {"guest": -0.02, "atom_that_it_replaces": 2.21, "nearest_neighbours": [{"element": "P", "count": 4, "mean_charge": -1.45, "in_the_perfect_crystal": -1.89}]}, "−2": {"guest": -0.12, "atom_that_it_replaces": 2.21, "nearest_neighbours": [{"element": "P", "count": 4, "mean_charge": -1.54, "in_the_perfect_crystal": -1.89}]}}}, "second_code": {"method": "Our DFT code repeated the stable states in r²SCAN as single points on VASP's structures and spins, with its own PAW files and its own energies of the elements. It then searched each for a lower electronic state, with the spin free and the atoms held. The structures, the band edges, any change in a larger supercell and any hydrogen-like estimate are taken from the first calculation, so those aren't checked.", "levels_above_valence_band": {"(+2/+1)": {"VASP_eV": 0.12, "dft_eV": 0.12, "difference_as_percent_of_the_gap": 0.3}, "(+1/0)": {"VASP_eV": 0.57, "dft_eV": 0.57, "difference_as_percent_of_the_gap": 0.1}, "(0/−1)": {"VASP_eV": 1.19, "dft_eV": 1.18, "difference_as_percent_of_the_gap": -0.3}, "(−1/−2)": {"VASP_eV": 1.94, "dft_eV": 1.93, "difference_as_percent_of_the_gap": -0.6}}, "formation_energy_from_the_elements_in_mid_gap": {"VASP_eV": 2.82, "dft_eV": 2.83, "difference_as_percent": 0.2}, "search_by_charge": {"+2": "It found no state more than 0.05 eV lower.", "+1": "It found no state more than 0.05 eV lower.", "0": "It found no state more than 0.05 eV lower.", "−1": "It found no state more than 0.05 eV lower.", "−2": "It found no state more than 0.05 eV lower."}}, "g0w0": {"method": "Our DFT code ran G₀W₀ from r²SCAN, without spin–orbit coupling, on the host's own cell, with a k-mesh of 3×3×3, and on the defect's closed shells, with the supercell's 48 sites and one k-point. A closed shell's quasiparticle gives the level with the atoms held, and our own code corrects that for the cell's size, taking its charge as a point. VASP's energy of the relaxation that follows is added where an electron leaves, and subtracted where one arrives. A level that takes several electrons at once is the mean of its steps. These levels weren't converged in the cell's size or checked against measurements, and a d or f level can depend strongly on the functional from which G₀W₀ starts.", "host's_gap_eV": 2.62, "levels": {"(+2/+1)": {"r²SCAN's_level_as_percent_of_HSE06's_gap": 5, "doubt": "Our DFT code warned of this quasiparticle, or it mixes several of r²SCAN's orbitals.", "G₀W₀'s_level_above_its_valence_band_eV": 0.25, "as_percent_of_its_gap": 10, "steps": [{"from_charge": 1, "to_charge": 2, "G₀W₀'s_level_with_the_atoms_held_eV": -0.1, "r²SCAN's_relaxation_energy_eV": 0.16, "change_in_a_larger_supercell_eV": 0.19}]}}}}, "HSE06": {"method": {"name": "HSE06 supercell at one k-point, with the atoms relaxed from where r²SCAN left them after a search in PBEsol, and corrected for its size, with r²SCAN's changes of energy in a larger supercell of 96 atoms", "program": "Our DFT code, after the semilocal runs in VASP 6.6.1, with our own scripts for the search, the relaxations and the size correction", "known_error": "As it's run here, against 33 measured levels of 4d and 5d metals on a site (21 in Si or Ge), this method was 0.12 eV off on average, or 10% of the gap (32% at worst), and mostly too high, where guessing mid-gap is 26% off. Any that it didn't find in the gap (6) count as at its edge. That passed our mark. The tests of the method as it's run here weren't blind: the calculation, and our rules for which values count, were refined after results on those cases had been seen, though nothing was fitted to them."}, "values": {"host_band_gap_eV": 2.31, "stable_charges": [1, 0, -1, -2], "transition_levels": [{"charges": "+1/0", "above_valence_band_eV": 0.46, "below_conduction_band_eV": 1.84}, {"charges": "0/-1", "above_valence_band_eV": 1.06, "below_conduction_band_eV": 1.24}, {"charges": "-1/-2", "above_valence_band_eV": 1.84, "below_conduction_band_eV": 0.46}], "capture_of_a_carrier": {"charge_before": 0, "captures": "electron", "zero_phonon_line_eV": 1.24, "relaxation_energy_eV": 0.2, "mean_phonon_energy_meV": 36, "huang_rhys_factor": 5.7, "classical_barrier_to_nonradiative_capture_eV": 1.31, "emission_peak_if_radiative_eV": 1.04, "emission_width_at_300_K_eV": 0.26}}}, "DD-RSH-CAM": {"method": {"name": "DD-RSH-CAM supercell at one k-point, with the atoms relaxed from where r²SCAN left them after a search in PBEsol, and from its own state with a further hole, and corrected for its size, with r²SCAN's changes of energy in a larger supercell of 96 atoms", "program": "Our DFT code, after the semilocal runs in VASP 6.6.1, with our own scripts for the search, the relaxations and the size correction", "known_error": "As it's run here, against 31 measured levels of 4d and 5d metals on a site (21 in Si or Ge), this method was 0.17 eV off on average, or 13% of the gap (32% at worst), and mostly too high, where guessing mid-gap is 25% off. Any that it didn't find in the gap (6) count as at its edge. That passed our mark. It gave no value for 2 more. The tests of the method as it's run here weren't blind: the calculation, and our rules for which values count, were refined after results on those cases had been seen, though nothing was fitted to them."}, "values": {"host_band_gap_eV": 2.46, "stable_charges": [2, 1, 0, -1, -2], "transition_levels": [{"charges": "+2/+1", "above_valence_band_eV": 0.01, "below_conduction_band_eV": 2.45}, {"charges": "+1/0", "above_valence_band_eV": 0.52, "below_conduction_band_eV": 1.94}, {"charges": "0/-1", "above_valence_band_eV": 1.14, "below_conduction_band_eV": 1.33}, {"charges": "-1/-2", "above_valence_band_eV": 1.96, "below_conduction_band_eV": 0.5}], "capture_of_a_carrier": {"charge_before": 0, "captures": "electron", "zero_phonon_line_eV": 1.33, "relaxation_energy_eV": 0.21, "mean_phonon_energy_meV": 36, "huang_rhys_factor": 5.8, "classical_barrier_to_nonradiative_capture_eV": 1.51, "emission_peak_if_radiative_eV": 1.12, "emission_width_at_300_K_eV": 0.26}}}}, "formation_energy_from_the_elements_in_mid_gap": {"about": "The guest comes from its element at 0 K, and any atom that it replaces returns to its own, so no compound limits their chemical potentials. The Fermi level is in the middle of HSE06's gap, and each method has its own lowest charge there. The elements have r²SCAN's structures and magnetic orders in each method, but for weak moments and moves worth under 0.05 eV, and any change that r²SCAN found in a larger supercell is added in each, unless the notes on HSE06 say otherwise. Unless it's noted otherwise, the r²SCAN and rev-vdW-DF2 values are VASP's, shifted by our DFT code's difference from it on single points in r²SCAN. The HSE06 value comes from the same code and supercells as its levels, with no dispersion forces. The rev-vdW-DF2 value comes from single points in VASP on r²SCAN's structures and spins, at each charge within 0.5 eV of the lowest in r²SCAN. HSE06's and rev-vdW-DF2's formation energies haven't been checked against measurements. The charge in mid-gap is 0 in r²SCAN, −1 in HSE06, −1 in rev-vdW-DF2. HSE06's value rests on elemental Pd, and a hybrid is poorly suited to a metal with partly filled d bands.", "r²SCAN": {"program": "VASP, shifted towards our DFT code", "charge": 0, "energy_eV": 2.83}, "HSE06": {"program": "our DFT code", "charge": -1, "energy_eV": 2.66, "by_charge_with_fermi_level_at_valence_band_top_eV": {"+1": 2.29, "0": 2.75, "−1": 3.81, "−2": 5.66}}, "rev-vdW-DF2": {"program": "VASP, shifted towards our DFT code", "charge": -1, "energy_eV": 2.76}, "agreement": {"on_the_sign": "they agree", "spread_eV": 0.17, "spread_as_percent_of_the_mean_size": 6}}, "explaining_quantities": {"about": "These are for the first supercell, and the charges that came out stable, except those whose energy is only an estimate. Each functional relaxes from the last one's structure, and stops once it's predicted to gain under 8 meV more (16 in r²SCAN, after its first step), so distances may be a few hundredths of an Å off its own minimum, or still the last one's. One k-point can split bonds that should be equal, by as much as 6% for a soft centre in a narrow gap, and so a splitting of that size doesn't show a real distortion. A guest's move off its site may be false too. Orbitals are Kohn–Sham ones at the supercell's one k-point, which misses the band edges, and count from that functional's own valence-band top with no correction for the cell's charge, so they aren't transition levels. The nearest atoms needn't all be bonded.", "host_band_edges_on_r²SCAN's_structure_with_the_mean_potentials_aligned": {"r²SCAN": {"valence_band_top_eV": 0.0, "conduction_band_bottom_eV": 1.94}, "HSE06": {"valence_band_top_eV": -0.29, "conduction_band_bottom_eV": 2.02}}, "host_static_permittivity_in_r²SCAN_principal_values": [10.0, 10.0, 10.0], "r²SCAN": {"moments_and_shares": "within VASP's atomic spheres", "nearest_atoms_of_the_replaced_atom_Å": {"P": [2.37, 2.37, 2.37, 2.37]}, "by_charge": {"+2": {"nearest_atoms_Å": {"P": [2.34, 2.35, 2.35, 2.35]}, "guest_off_its_site_Å": 0.05, "largest_move_of_a_host_atom_Å": 0.09, "the_cell's_moment_μB": 1, "moment_on_the_guest_μB": 0.23, "highest_filled_orbital": {"eV": -0.23, "percent_on_the_guest": 32}, "lowest_empty_orbital": {"eV": 0.12, "percent_on_the_guest": 39}}, "+1": {"is_settled": false, "nearest_atoms_Å": {"P": [2.37, 2.37]}, "guest_off_its_site_Å": 0.18, "largest_move_of_a_host_atom_Å": 0.18, "the_cell's_moment_μB": 0, "highest_filled_orbital": {"eV": 0.0, "percent_on_the_guest": 37}, "lowest_empty_orbital": {"eV": 0.43, "percent_on_the_guest": 41}}, "0": {"is_settled": false, "nearest_atoms_Å": {"P": [2.38, 2.38, 2.38, 2.38]}, "guest_off_its_site_Å": 0.01, "largest_move_of_a_host_atom_Å": 0.02, "the_cell's_moment_μB": 3, "moment_on_the_guest_μB": 0.86, "highest_filled_orbital": {"eV": 0.23, "percent_on_the_guest": 40}, "lowest_empty_orbital": {"eV": 0.8, "percent_on_the_guest": 50}}, "-1": {"is_settled": false, "nearest_atoms_Å": {"P": [2.37, 2.37, 2.39, 2.39]}, "guest_off_its_site_Å": 0.1, "largest_move_of_a_host_atom_Å": 0.1, "the_cell's_moment_μB": 2, "moment_on_the_guest_μB": 0.66, "highest_filled_orbital": {"eV": 0.72, "percent_on_the_guest": 51}, "lowest_empty_orbital": {"eV": 1.23, "percent_on_the_guest": 54}}, "-2": {"nearest_atoms_Å": {"P": [2.36, 2.36, 2.37, 2.37]}, "guest_off_its_site_Å": 0.02, "largest_move_of_a_host_atom_Å": 0.08, "the_cell's_moment_μB": 1, "moment_on_the_guest_μB": 0.37, "highest_filled_orbital": {"eV": 1.16, "percent_on_the_guest": 56}, "lowest_empty_orbital": {"eV": 1.55, "percent_on_the_guest": 57}}}}, "HSE06": {"moments_and_shares": "Hirshfeld's and Voronoi's, in our DFT code", "nearest_atoms_of_the_replaced_atom_Å": {"P": [2.37, 2.37, 2.37, 2.37]}, "by_charge": {"+1": {"nearest_atoms_Å": {"P": [2.36, 2.36]}, "guest_off_its_site_Å": 0.18, "largest_move_of_a_host_atom_Å": 0.21, "the_cell's_moment_μB": 0, "highest_filled_orbital": {"eV": -0.16, "percent_on_the_guest": 16}, "lowest_empty_orbital": {"eV": 0.87, "percent_on_the_guest": 25}}, "0": {"no_atom_moved_in_this_functional": true, "nearest_atoms_Å": {"P": [2.38, 2.38, 2.38, 2.38]}, "guest_off_its_site_Å": 0.01, "largest_move_of_a_host_atom_Å": 0.02, "the_cell's_moment_μB": 3, "moment_on_the_guest_μB": 0.96, "highest_filled_orbital": {"eV": 0.11, "percent_on_the_guest": 21}, "lowest_empty_orbital": {"eV": 1.25, "percent_on_the_guest": 29}}, "-1": {"nearest_atoms_Å": {"P": [2.37, 2.37, 2.38, 2.38]}, "guest_off_its_site_Å": 0.12, "largest_move_of_a_host_atom_Å": 0.11, "the_cell's_moment_μB": 2, "moment_on_the_guest_μB": 0.75, "highest_filled_orbital": {"eV": 0.57, "percent_on_the_guest": 26}, "lowest_empty_orbital": {"eV": 1.71, "percent_on_the_guest": 34}}, "-2": {"no_atom_moved_in_this_functional": true, "nearest_atoms_Å": {"P": [2.36, 2.37, 2.37, 2.37]}, "guest_off_its_site_Å": 0.01, "largest_move_of_a_host_atom_Å": 0.09, "the_cell's_moment_μB": 1, "moment_on_the_guest_μB": 0.44, "highest_filled_orbital": {"eV": 1.01, "percent_on_the_guest": 31}, "lowest_empty_orbital": {"eV": 2.1, "percent_on_the_guest": 37}}}}, "DD-RSH-CAM": {"moments_and_shares": "Hirshfeld's and Voronoi's, in our DFT code", "nearest_atoms_of_the_replaced_atom_Å": {"P": [2.37, 2.37, 2.37, 2.37]}, "by_charge": {"+2": {"nearest_atoms_Å": {"P": [2.34, 2.34, 2.34, 2.35]}, "guest_off_its_site_Å": 0.07, "largest_move_of_a_host_atom_Å": 0.1, "the_cell's_moment_μB": 1, "moment_on_the_guest_μB": 0.24, "highest_filled_orbital": {"eV": -0.37, "percent_on_the_guest": 12}, "lowest_empty_orbital": {"eV": 0.67, "percent_on_the_guest": 21}}, "+1": {"nearest_atoms_Å": {"P": [2.35, 2.35]}, "guest_off_its_site_Å": 0.18, "largest_move_of_a_host_atom_Å": 0.2, "the_cell's_moment_μB": 0, "highest_filled_orbital": {"eV": -0.17, "percent_on_the_guest": 14}, "lowest_empty_orbital": {"eV": 1.1, "percent_on_the_guest": 24}}, "0": {"no_atom_moved_in_this_functional": true, "nearest_atoms_Å": {"P": [2.38, 2.38, 2.38, 2.38]}, "guest_off_its_site_Å": 0.01, "largest_move_of_a_host_atom_Å": 0.02, "the_cell's_moment_μB": 3, "moment_on_the_guest_μB": 0.99, "highest_filled_orbital": {"eV": 0.05, "percent_on_the_guest": 17}, "lowest_empty_orbital": {"eV": 1.48, "percent_on_the_guest": 29}}, "-1": {"nearest_atoms_Å": {"P": [2.37, 2.38, 2.39, 2.39]}, "guest_off_its_site_Å": 0.13, "largest_move_of_a_host_atom_Å": 0.12, "the_cell's_moment_μB": 2, "moment_on_the_guest_μB": 0.82, "highest_filled_orbital": {"eV": 0.49, "percent_on_the_guest": 23}, "lowest_empty_orbital": {"eV": 2.01, "percent_on_the_guest": 35}}, "-2": {"nearest_atoms_Å": {"P": [2.38, 2.38, 2.38, 2.38]}, "guest_off_its_site_Å": 0.01, "largest_move_of_a_host_atom_Å": 0.09, "the_cell's_moment_μB": 1, "moment_on_the_guest_μB": 0.51, "highest_filled_orbital": {"eV": 0.95, "percent_on_the_guest": 28}, "lowest_empty_orbital": {"eV": 2.52, "percent_on_the_guest": 39}}}}}, "structure": {"host": {"relaxed_in": "r²SCAN", "relaxed_by": "our DFT code", "cell": {"a": 5.473}, "sites": [["Ga", "1a", 0, 0, 0], ["Al", "3c", 0, 0.5, 0.5], ["P", "4e", 0.2502, 0.2502, 0.2502]], "starting_structure": "an ordered model of a disordered alloy, made by putting other elements into a structure from the Materials Project or the Crystallography Open Database and relaxing it with the learned potential PET-OMat"}, "defect_in_r²SCAN": {"supercell_vectors_Å": [[-5.473, -5.473, 5.473], [-5.473, 5.473, 5.473], [-5.473, 0.0, -10.945]], "the_16_nearest_atoms_from_the_guest_by_charge_Å": {"+2": [["P", 1.37, 1.38, 1.31], ["P", -1.37, 1.39, -1.3], ["P", 1.43, -1.26, -1.37], ["P", -1.43, -1.26, 1.38], ["Ga", -0.06, -2.65, -2.71], ["Ga", 0.07, -2.66, 2.72], ["Al", -2.77, -2.67, -0.04], ["Al", 2.78, -2.68, 0.04], ["Al", -2.77, 0.0, -2.73], ["Ga", 0.04, 2.78, -2.72], ["Ga", -0.02, 2.78, 2.73], ["Al", 2.77, 0.0, 2.73], ["Al", -2.78, 0.1, 2.78], ["Al", 2.79, 0.1, -2.78], ["Al", 2.77, 2.8, -0.06], ["Al", -2.77, 2.8, 0.06]], "+1, not settled": [["P", -1.51, -1.09, 1.4], ["P", 1.51, -1.1, -1.4], ["P", 1.38, 1.46, 1.26], ["P", -1.38, 1.46, -1.25], ["Ga", 0.04, -2.47, 2.68], ["Ga", -0.03, -2.47, -2.69], ["Al", -2.79, -2.53, 0.0], ["Al", 2.81, -2.53, 0.01], ["Al", -2.77, 0.14, -2.71], ["Al", 2.77, 0.14, 2.71], ["Ga", 0.0, 2.85, 2.67], ["Ga", 0.01, 2.86, -2.67], ["Al", -2.82, 0.22, 2.81], ["Al", 2.83, 0.22, -2.8], ["Al", 2.76, 2.91, -0.06], ["Al", -2.76, 2.91, 0.06]], "0, not settled": [["P", 1.37, -1.37, -1.38], ["P", 1.38, 1.38, 1.37], ["P", -1.37, 1.38, -1.38], ["P", -1.37, -1.38, 1.38], ["Al", -2.72, -2.73, -0.01], ["Al", 2.73, -2.73, 0.01], ["Al", -2.73, 0.01, 2.73], ["Al", -2.73, 0.0, -2.74], ["Al", 2.74, 0.0, 2.73], ["Ga", 0.0, 2.74, 2.73], ["Al", -2.73, 2.75, 0.0], ["Ga", 0.01, -2.74, 2.73], ["Al", 2.73, 0.01, -2.74], ["Ga", 0.0, -2.74, -2.74], ["Ga", 0.01, 2.74, -2.74], ["Al", 2.74, 2.75, -0.01]], "-1, not settled": [["P", 1.46, -1.24, -1.39], ["P", -1.45, -1.23, 1.41], ["P", -1.38, 1.44, -1.31], ["P", 1.38, 1.44, 1.32], ["Ga", 0.02, -2.59, -2.69], ["Ga", -0.02, -2.59, 2.7], ["Al", -2.75, -2.62, 0.04], ["Al", 2.76, -2.62, -0.03], ["Al", -2.73, 0.11, -2.7], ["Al", 2.73, 0.11, 2.71], ["Ga", -0.02, 2.8, -2.68], ["Ga", 0.03, 2.8, 2.7], ["Al", 2.78, 0.09, -2.75], ["Al", -2.78, 0.09, 2.77], ["Al", 2.74, 2.83, 0.0], ["Al", -2.74, 2.83, 0.01]], "-2": [["P", -1.4, -1.29, 1.4], ["P", 1.4, -1.3, -1.4], ["P", -1.39, 1.31, -1.4], ["P", 1.39, 1.31, 1.41], ["Al", -2.71, -2.67, 0.04], ["Al", 2.71, -2.67, -0.04], ["Al", 2.7, 2.69, 0.04], ["Al", -2.69, 2.69, -0.04], ["Ga", -0.03, 2.69, -2.71], ["Ga", -0.06, -2.68, 2.72], ["Ga", 0.03, 2.69, 2.71], ["Ga", 0.06, -2.68, -2.72], ["Al", -2.74, 0.04, -2.76], ["Al", 2.74, 0.04, 2.77], ["Al", 2.77, -0.03, -2.75], ["Al", -2.76, -0.03, 2.75]]}}}, "notes": {"on all the methods": ["Charges from +3 to −3 were calculated, in a supercell of 48 atoms whose images lie 9.5 Å apart. There, at one mean-value k-point, away from Γ, VASP relaxed 51 defect structures with PBEsol, and then, with r²SCAN, the best at each charge that the defect held. A relaxation stops, often at its first step in the second functional, once it is predicted to gain under 4 meV more in the first or 8 meV in the second (16 after its first step), and that gain is counted. One that runs out of steps may have up to 50 meV left. The size correction (after Kumagai and Oba) uses a static permittivity of 10.0. Of the structures in PBEsol, 24 began from random distortions, at charges of +2, +1, 0, −1, −2 and −3. Where PBEsol left other forms near the best there, the lowest few were relaxed in r²SCAN too. That stage found no clearly lower state that is counted.", "Only the nearest neighbours are listed, so longer bonds may be left out.", "Every value leaves out spin–orbit coupling, which in r²SCAN narrows the host's gap by 0.02 eV (1%).", "The host was relaxed with its symmetry kept. On a coarser k-mesh that both codes took, VASP's gap with the supercell's PAW files differs from our DFT code's in HSE06 by +0.003 eV (+0.1%), and in DD-RSH-CAM by +0.009 eV (+0.4%).", "DD-RSH-CAM's share of exact exchange comes from the electronic permittivity in r²SCAN, and wasn't made self-consistent. Fitted to the screening in the random-phase approximation on r²SCAN's bands, its inverse range is 1.24 Å⁻¹.", "The search can still miss a lower structure. In 91 settled defects of a random sample, twelve further random starting structures at each charge that they held lowered the least energy at some Fermi level by over 0.1 eV in 11, in r²SCAN's first supercell. The median of those falls was 0.4 eV (17% of the gap), and the largest 1.9 eV. Counting unstable charges too, 27 of 424 states fell by over 0.1 eV. This record's values include no such further random structures.", "To scale any error here, 0.1 eV is 4.3% of this crystal's gap in HSE06. The tests and other runs of ours that the methods' notes cite mostly used earlier builds of the programs."], "on r²SCAN": ["Aligned by the mean electrostatic potential, HSE06's valence-band top lies 0.29 eV below r²SCAN's, and its conduction-band bottom 0.08 eV above r²SCAN's, whose gap is 1.94 eV with the supercell's settings. Unless it is said below, a deep level stays put while those edges move, so its depth changes by that edge's shift.", "With r²SCAN, VASP also relaxed the states that are stable or nearly so in a larger supercell, of 96 atoms whose images lie 13.4 Å apart, and corrected them likewise. That changed their energies by −0.38 eV at +2, −0.18 eV at +1, −0.09 eV at 0, −0.09 eV at −1, −0.04 eV at −2, −0.04 eV at −2 with the hole trapped and −0.06 eV at −3. The results include those changes, while the structures and the relaxation that follows a capture are the first cell's. Any other charge takes the change of the nearest one that was repeated without a trapped carrier. Counting from the valence-band top, the first cell alone gave (+1/0) at 0.47 eV; (0/−1) at 1.19 eV; (−1/−2) at 1.89 eV. A still larger cell might move (+2/+1) by up to as much again, either way.", "At a charge of −1, with two unpaired electrons and 52% of the atoms' spin on one Pd, it has 4 P at 2.38 Å, where Al had 4 P at 2.37 Å. At a charge of −2, with one unpaired electron and 57% of the atoms' spin on one Pd, it has 4 P at 2.37 Å, where Al had 4 P at 2.37 Å. At a charge of 0, with three unpaired electrons and 47% of the atoms' spin on one Pd, it has 4 P at 2.38 Å, where Al had 4 P at 2.37 Å. At a charge of +2, with one unpaired electron and 56% of the atoms' spin on one Pd and one P, it has 4 P at 2.35 Å, where Al had 4 P at 2.37 Å.", "These energies put the crystal 3 meV per atom above its competing phases of other formulas, which is within the functional's error, so it is taken as level with them, which narrows the chemical potentials' range or fixes them.", "At a charge of −1 the defect can capture a hole from the valence-band top, which frees 1.19 eV. The atoms then move, by 2.1 amu^½ Å in mass-weighted distance, and give 0.20 eV to phonons, so the emission peaks at 0.99 eV. Of that relaxation, 0.05 eV is the correction for the cell's size, mostly for the ions' polarisation beyond it. The motion and its forces are only those within the cell. By the forces that set off that motion, the phonons' mean energy is 34 meV, and so the Huang–Rhys factor is 5.7. That makes the band 0.19 eV wide at half its height in the cold, and 0.25 eV at 300 K. The two states' parabolas cross 1.2 eV up, which is the classical barrier to capture without light. Any error in HSE06's gap passes into these energies. Stiff modes rule the phonons' mean energy, so the Huang–Rhys factor is a lower bound. This isn't the light of a transition within Pd's own d or f shells, which wasn't calculated. In our tests of an earlier version of this method in GaN, emission peaks were 0.15 to 0.9 eV too low, or 4 to 26% of its gap.", "Where Pd has a partly filled d or f shell, its levels are less sure, since r²SCAN misplaces such a shell. The spin isn't settled, since in the first supercell, with two unpaired electrons the charge of +1 lies only about 0.06 eV higher than with none; and with one unpaired electron the charge of 0 lies only about 0.04 eV higher than with three; and with no unpaired electrons the charge of −1 lies only about 0.05 eV higher than with two. That near the valence-band top, and at so high a charge, (+2/+1) may not lie in the gap at all, given the error of the correction for the cell's size.", "At a charge of +3, where it isn't stable, the last carriers may be the band's own, which only so small a cell holds near the defect. The size correction reaches 1.6 eV in the first supercell, so the energy at a charge of −3 is less sure. The level (+2/+1) lies inside r²SCAN's own valence band, and would leave the gap if it moved with that edge to HSE06's.", "The chemical potentials rest on energies at 0 K in r²SCAN, by our DFT code, of the elements, the host and any competing phases, each relaxed within its symmetry and searched for lower magnetic states in small cells. Those phases were picked from lists of known and predicted crystals by earlier calculations and learned potentials' estimates, so one may have been missed. Unmeasured cells that seem to be only the host with a little of the guest weren't counted."], "on HSE06": ["Our DFT code then relaxed the perfect cell and eleven of the defect's structures in HSE06, on the same lattice. The perfect cell's atoms hardly moved. The valence-band top and the gap of 2.31 eV are HSE06's by our DFT code for the crystal's own cell, whose atoms were relaxed likewise, but on a k-mesh and with its symmetry kept. That hardly changed the gap.", "At each structure's end our DFT code searched for a lower electronic state, with the net spin free. The atoms were held in that search, so it can miss a state that is lower only once they have moved. For the states that count it found none more than 0.03 eV lower.", "With r²SCAN, VASP also relaxed the states that are stable or nearly so in a larger supercell, of 96 atoms whose images lie 13.4 Å apart, and corrected them likewise. That changed their energies by −0.38 eV at +2, −0.18 eV at +1, −0.09 eV at 0, −0.09 eV at −1, −0.04 eV at −2 and −0.06 eV at −3. HSE06 wasn't run in that cell, and its energies at those charges are given the same changes. A still larger cell might move a level by up to as much again, either way. Any other charge takes the change of the nearest one that was repeated without a trapped carrier. Where its own hole is spread and not trapped, that state takes the change of the one without it.", "As the Fermi level rises through the gap, the defect's charge goes from +1 to 0, then −1, then −2. (+1/0) lies 0.46 eV above the valence-band top and 1.84 eV below the conduction-band bottom. (0/−1) lies 1.06 eV above the valence-band top and 1.24 eV below the conduction-band bottom. (−1/−2) lies 1.84 eV above the valence-band top and 0.46 eV below the conduction-band bottom.", "Counting from the valence-band top, the study from r²SCAN's energies, in the same gap, has (+2/+1) at 0.12 eV; (+1/0) at 0.57 eV; (0/−1) at 1.19 eV; (−1/−2) at 1.94 eV.", "At a charge of −1, with two unpaired electrons and 38% of the atoms' spin on one Pd, it has 4 P at 2.38 Å, where Al had 4 P at 2.37 Å. At a charge of 0, with three unpaired electrons and 32% of the atoms' spin on one Pd, it has 4 P at 2.38 Å, where Al had 4 P at 2.37 Å. At a charge of −2, with one unpaired electron and 44% of the atoms' spin on one Pd, it has 4 P at 2.37 Å, where Al had 4 P at 2.37 Å.", "The defect's own relaxation in HSE06 gained 0.01 eV at +3, 0.01 eV at +2, 0.01 eV at +1, 0.00 eV at 0, 0.00 eV at −1, 0.00 eV at −2 and 0.00 eV at −3.", "At a charge of 0 the defect can capture an electron from the conduction-band bottom, which frees 1.24 eV. The atoms then move, by 2.2 amu^½ Å in mass-weighted distance, and give 0.20 eV to phonons, so the emission peaks at 1.04 eV. Of that relaxation, 0.05 eV is the correction for the cell's size, mostly for the ions' polarisation beyond it. The motion and its forces are only those within the cell. By the forces that set off that motion, the phonons' mean energy is 36 meV, and so the Huang–Rhys factor is 5.7. That makes the band 0.20 eV wide at half its height in the cold, and 0.26 eV at 300 K. The two states' parabolas cross 1.3 eV up, which is the classical barrier to capture without light. Any error in HSE06's gap passes into these energies. Stiff modes rule the phonons' mean energy, so the Huang–Rhys factor is a lower bound. This isn't the light of a transition within Pd's own d or f shells, which wasn't calculated. This hybrid's light, as it's calculated here, wasn't checked against measurement.", "Where Pd has a partly filled d or f shell, its levels are less sure, since its starting structures and spins come from semilocal functionals, and a hybrid too can misplace such a shell.", "The search can miss holes that are trapped on separate anions, and the hybrid was given a further start for them only where its notes say so, on one choice of atoms. So a state with several holes may lie lower than any here, by some tenths of an eV or more, which would move or add levels on the valence band's side."], "on DD-RSH-CAM": ["Our DFT code then relaxed the perfect cell and twelve of the defect's structures in DD-RSH-CAM, on the same lattice. The perfect cell's atoms moved by up to 0.01 Å, which gained 0.01 eV, and the defect's structures were given the same moves beforehand. The valence-band top and the gap of 2.46 eV are DD-RSH-CAM's by our DFT code for the crystal's own cell, whose atoms were relaxed likewise, but on a k-mesh and with its symmetry kept. That widened the gap by 0.01 eV. DD-RSH-CAM's share of exact exchange falls from 100% at short range to 13% at long range, which is the inverse of the crystal's electronic permittivity, and is half way between at 0.4 Å.", "At each structure's end our DFT code searched for a lower electronic state, with the net spin free. The atoms were held in that search, so it can miss a state that is lower only once they have moved. For the states that count it found none more than 0.03 eV lower.", "At a charge of +1 the defect was also relaxed from this hybrid's state at a charge of 0, with a further hole put on another P nearby, which gave no clearly lower state with that hole trapped.", "With r²SCAN, VASP also relaxed the states that are stable or nearly so in a larger supercell, of 96 atoms whose images lie 13.4 Å apart, and corrected them likewise. That changed their energies by −0.38 eV at +2, −0.18 eV at +1, −0.09 eV at 0, −0.09 eV at −1, −0.04 eV at −2 and −0.06 eV at −3. DD-RSH-CAM wasn't run in that cell, and its energies at those charges are given the same changes. A still larger cell might move a level by up to as much again, either way. Any other charge takes the change of the nearest one that was repeated without a trapped carrier. Where its own hole is spread and not trapped, that state takes the change of the one without it.", "As the Fermi level rises through the gap, the defect's charge goes from +2 to +1, then 0, then −1, then −2. (+2/+1) lies 0.01 eV above the valence-band top and 2.45 eV below the conduction-band bottom. (+1/0) lies 0.52 eV above the valence-band top and 1.94 eV below the conduction-band bottom. (0/−1) lies 1.14 eV above the valence-band top and 1.33 eV below the conduction-band bottom. (−1/−2) lies 1.96 eV above the valence-band top and 0.50 eV below the conduction-band bottom.", "Counting from the valence-band top, the study from r²SCAN's energies, in HSE06's gap of 2.3 eV, has (+2/+1) at 0.12 eV; (+1/0) at 0.57 eV; (0/−1) at 1.19 eV; (−1/−2) at 1.94 eV. That puts (+2/+1) 2.19 eV, (+1/0) 1.74 eV, (0/−1) 1.12 eV and (−1/−2) 0.37 eV below HSE06's conduction-band bottom.", "At a charge of −1, with two unpaired electrons and 41% of the atoms' spin on one Pd, it has 4 P at 2.38 Å, where Al had 4 P at 2.37 Å. At a charge of 0, with three unpaired electrons and 33% of the atoms' spin on one Pd, it has 4 P at 2.38 Å, where Al had 4 P at 2.37 Å. At a charge of −2, with one unpaired electron and 50% of the atoms' spin on one Pd, it has 4 P at 2.38 Å, where Al had 4 P at 2.37 Å. At a charge of +2, with one unpaired electron and 59% of the atoms' spin on one Pd and two P, it has 4 P at 2.34 Å, where Al had 4 P at 2.37 Å.", "The defect's own relaxation in DD-RSH-CAM gained 0.01 eV at +3, 0.01 eV at +2, 0.02 eV at +1, 0.00 eV at 0, 0.01 eV at −1, 0.01 eV at −2 and 0.01 eV at −3.", "At a charge of 0 the defect can capture an electron from the conduction-band bottom, which frees 1.33 eV. The atoms then move, by 2.4 amu^½ Å in mass-weighted distance, and give 0.21 eV to phonons, so the emission peaks at 1.12 eV. Of that relaxation, 0.04 eV is the correction for the cell's size, mostly for the ions' polarisation beyond it. The motion and its forces are only those within the cell. By the forces that set off that motion, the phonons' mean energy is 36 meV, and so the Huang–Rhys factor is 5.8. That makes the band 0.20 eV wide at half its height in the cold, and 0.26 eV at 300 K. The two states' parabolas cross 1.5 eV up, which is the classical barrier to capture without light. Any error in DD-RSH-CAM's gap passes into these energies. Stiff modes rule the phonons' mean energy, so the Huang–Rhys factor is a lower bound. This isn't the light of a transition within Pd's own d or f shells, which wasn't calculated. This hybrid's light, as it's calculated here, wasn't checked against measurement.", "Where Pd has a partly filled d or f shell, its levels are less sure, since its starting structures and spins come from semilocal functionals, and a hybrid too can misplace such a shell. That near the valence-band top, and at so high a charge, (+2/+1) may not lie in the gap at all, given the error of the correction for the cell's size.", "The search can miss holes that are trapped on separate anions, and the hybrid was given a further start for them only where its notes say so, on one choice of atoms. So a state with several holes may lie lower than any here, by some tenths of an eV or more, which would move or add levels on the valence band's side.", "A further hole began with its spin parallel to the others. "]}, "run_times": ["HSE06 single point, with a search for lower states, in our DFT code, 2 runs (48 atoms): 78 to 270 s each on 8 vCPUs (AMD EPYC).", "HSE06 relaxation, with a search for lower states, in our DFT code, 13 runs (48 atoms): 37 to 1,090 s each on 8 vCPUs (AMD EPYC, Intel Xeon).", "HSE06 band edges of the host in our DFT code, 2 runs (8 atoms): 6 to 11 s each on 16 vCPUs (AMD EPYC, Intel Xeon).", "HSE06 relaxation of the host's own cell in our DFT code (8 atoms): 13 s on 8 vCPUs (AMD EPYC).", "DD-RSH-CAM single point, with a search for lower states, in our DFT code, 2 runs (48 atoms): 105 to 319 s each on 8 vCPUs (AMD EPYC).", "DD-RSH-CAM relaxation, with a search for lower states, in our DFT code, 14 runs (48 atoms): 64 to 1,827 s each on 8 vCPUs (AMD EPYC, Intel Xeon).", "DD-RSH-CAM band edges of the host in our DFT code, 2 runs (8 atoms): 10 to 30 s each on 16 vCPUs (AMD EPYC, Intel Xeon).", "DD-RSH-CAM relaxation of the host's own cell in our DFT code (8 atoms): 17 s on 8 vCPUs (AMD EPYC).", "HSE06 single point of a reference in our DFT code, 2 runs (1 atoms): 7 to 12 s each on 8 vCPUs (AMD EPYC).", "r²SCAN single point, with a search for lower states, in our DFT code, 6 runs (48 atoms): 42 to 128 s each on 8 vCPUs (AMD EPYC, Intel Xeon).", "r²SCAN single point of a reference in our DFT code, 2 runs (1 atoms): 2 to 3 s each on 8 vCPUs (AMD EPYC).", "G₀W₀ of the host in our DFT code (8 atoms): 8 s on 16 vCPUs (AMD EPYC).", "G₀W₀ of a doped supercell in our DFT code (48 atoms): 31 s on 16 vCPUs (AMD EPYC)."]}